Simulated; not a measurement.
{"formula": "Ba2InAlO5", "space_group": "P6_3/mmc", "property": "Raman spectrum", "method": {"name": "harmonic modes at Γ, from force constants, Born charges and Raman tensors by perturbation theory in r²SCAN, with Placzek's formula for a powder's areas at 532 nm and 300 K, off resonance", "program": "The DFT code, with our own scripts for the modes, their symmetries and their areas", "known_error": "In our tests on 40 insulators, half of 110 measured Raman lines were met within 1.4%, and nine in ten within 7%; none of those crystals had an imaginary mode at Γ."}, "notes": ["Strongest means of largest area. Widths aren't calculated, and a narrow line may stand taller.", "A mode whose frequency is imaginary or zero has no Raman strength.", "Only a few kinds of bond are examined in naming a mode's motion, so it may also stretch others.", "A negative frequency is an imaginary one.", "The remaining notes are on the crystal's structure and ground state.", "A real form can lie above another if it is made at high pressure or temperature. DFT can also misrank two forms, as r²SCAN puts rutile above anatase, and hcp Co above bcc.", "The gap of an oxide of Zn, Cd, In or tetravalent Sn in r²SCAN is often half the real one."], "caution": "Some of these results are doubtful; see the notes after them.", "values": {"lines_allowed_by_symmetry": 19, "strongest_line_cm-1": null, "strongest_line_percent_of_area": null, "strongest_line_efficiency_1e-9_per_cm_per_sr": null, "total_efficiency_1e-9_per_cm_per_sr": null, "lines": [{"frequency_cm-1": -58, "symmetry": "E2g", "area_percent_of_strongest": null, "kinetic_energy_and_motion": "O 68%, Ba 31%; bends Al₂O₇ groups"}, {"frequency_cm-1": 70, "symmetry": "E2g", "area_percent_of_strongest": null, "kinetic_energy_and_motion": "Ba 60%, O 25%"}, {"frequency_cm-1": 73, "symmetry": "E1g", "area_percent_of_strongest": null, "kinetic_energy_and_motion": "Ba 46%, O 32%"}, {"frequency_cm-1": 89, "symmetry": "E2g", "area_percent_of_strongest": null, "kinetic_energy_and_motion": "Ba 72%, O 22%"}, {"frequency_cm-1": 106, "symmetry": "E1g", "area_percent_of_strongest": null, "kinetic_energy_and_motion": "Ba 48%, O 46%"}, {"frequency_cm-1": 117, "symmetry": "A1g", "area_percent_of_strongest": null, "kinetic_energy_and_motion": "Ba 92%"}, {"frequency_cm-1": 122, "symmetry": "E2g", "area_percent_of_strongest": null, "kinetic_energy_and_motion": "O 51%, Ba 31%; shifts Al₂O₇ groups"}, {"frequency_cm-1": 207, "symmetry": "E1g", "area_percent_of_strongest": null, "kinetic_energy_and_motion": "In 75%, O 19%"}, {"frequency_cm-1": 207, "symmetry": "A1g", "area_percent_of_strongest": null, "kinetic_energy_and_motion": "In 82%"}, {"frequency_cm-1": 215, "symmetry": "E2g", "area_percent_of_strongest": null, "kinetic_energy_and_motion": "In 77%, O 18%"}, {"frequency_cm-1": 284, "symmetry": "E1g", "area_percent_of_strongest": null, "kinetic_energy_and_motion": "O 89%; bends Al₂O₇ groups"}, {"frequency_cm-1": 295, "symmetry": "E2g", "area_percent_of_strongest": null, "kinetic_energy_and_motion": "O 96%; bends Al₂O₇ groups"}, {"frequency_cm-1": 376, "symmetry": "A1g", "area_percent_of_strongest": null, "kinetic_energy_and_motion": "O 80%; bends Al₂O₇ groups"}, {"frequency_cm-1": 403, "symmetry": "E1g", "area_percent_of_strongest": null, "kinetic_energy_and_motion": "Al 49%, O 48%; bends Al₂O₇ groups"}, {"frequency_cm-1": 426, "symmetry": "E2g", "area_percent_of_strongest": null, "kinetic_energy_and_motion": "O 55%, Al 43%; bends Al₂O₇ groups"}, {"frequency_cm-1": 572, "symmetry": "A1g", "area_percent_of_strongest": null, "kinetic_energy_and_motion": "Al 70%, O 30%; stretches Al–O symmetrically"}, {"frequency_cm-1": 745, "symmetry": "E1g", "area_percent_of_strongest": null, "kinetic_energy_and_motion": "O 64%, Al 36%; stretches Al–O antisymmetrically"}, {"frequency_cm-1": 745, "symmetry": "E2g", "area_percent_of_strongest": null, "kinetic_energy_and_motion": "O 65%, Al 35%; stretches Al–O antisymmetrically"}, {"frequency_cm-1": 817, "symmetry": "A1g", "area_percent_of_strongest": null, "kinetic_energy_and_motion": "O 79%, Al 20%; stretches Al–O symmetrically"}], "optical_modes_by_where_symmetry_allows_them": {"Raman": "5A1g + 6E1g + 8E2g", "infrared": "9A2u + 11E1u", "neither Raman nor infrared": "2A1u + A2g + 7B1g + 2B1u + B2g + 8B2u + 10E2u"}, "mean_electronic_permittivity": 3.53}, "structure": {"cell": {"a": 5.86, "c": 19.765}, "sites": [["Ba", "2a", 0, 0, 0], ["Ba", "2c", "1/3", "2/3", 0.25], ["Ba", "4f", "1/3", "2/3", 0.6057], ["In", "4f", "1/3", "2/3", 0.0667], ["Al", "4e", 0, 0, 0.1631], ["O", "2b", 0, 0, 0.25], ["O", "6g", 0.5, 0, 0], ["O", "12k", 0.1633, 0.3266, 0.1338]], "relaxed_in": "r²SCAN", "starting_structure": "a measured one from the Crystallography Open Database"}, "ground_state": {"method": "r²SCAN", "program": "dft", "energy_above_hull_meV_per_atom": 18, "magnetic_order": "none"}, "notes_on_the_results": {"notes": ["By the unsettled areas, the line of largest area above 50 cm⁻¹, at 117 cm⁻¹ and of symmetry A1g, has an efficiency of 38.6 × 10⁻⁹ per cm and steradian, and 29% of the area of all the lines above 50 cm⁻¹. Together, they have 135 × 10⁻⁹ per cm and steradian.", "No strongest line or area counts as a value, since the structure is unstable as calculated.", "In the vibration at 117 cm⁻¹, with the largest move of an atom taken as 0.1 Å, the first-order changes of length include −0.02 to +0.02 Å for In–O (2.14 to 2.18 Å long) and −0.02 to +0.08 Å for Ba–O (2.69 to 3.12 Å long, and changing most at 2.69).", "For the three strongest lines by the unsettled areas, the sites with at least 15% of the kinetic energy are: Ba3 (92%) in the A1g line at 117 cm⁻¹; In (82%) in the A1g line at 207 cm⁻¹; O3 (36%), Ba3 (30%) and O1 (15%) in the E2g line at 122 cm⁻¹. An element's sites are numbered in the structure's order.", "With a least direct gap of only 2.48 eV in r²SCAN, the Raman strengths are rough, and in our test a gap of 1.2 eV gave ZnO the wrong strongest line. They grow fast as a gap narrows, so any error in the gap shows in them, and a laser of 2.33 eV that is near the real gap, or above it, gives other strengths, by resonance.", "An imaginary frequency means that in r²SCAN the crystal would distort along that vibration. Moving the atoms along the vibration at 96i cm⁻¹ would lower the space group to Ama2 or Amm2, or further, depending on how its components are combined.", "An imaginary mode, E1u at 96i cm⁻¹, isn't Raman-active, and so isn't among the lines.", "Its harmonic spectrum, by frozen waves, has a mode of 96i cm⁻¹ at Γ, so the crystal may distort at 0 K, and all of this is for the undistorted structure.", "The remaining notes are on the crystal's structure and ground state.", "The crystal lies 18 meV per atom above another structure of this formula, one built by analogy with a form of Ba₂InGaO₅, in space group Imma."]}, "run_times": {"this_property": ["r²SCAN DFPT Γ-point phonons, permittivity and Born charges with their ground state (36 atoms, 50 k-points, further k-points of its own for the field's response): 2.9 min on 16 vCPUs (AMD EPYC).", "r²SCAN DFPT Raman tensors and χ⁽²⁾ with their ground state (36 atoms, 32 k-points, further k-points of its own for the field's response): 4.6 min on 16 vCPUs (AMD EPYC).", "Together these used 2.0 vCPU-hours."]}}